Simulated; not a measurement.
{"formula": "La4NiRh2", "space_group": "Fdd2", "property": "plasma frequency and Fermi velocity", "method": {"name": "r²SCAN", "program": "The DFT code and BoltzTraP2 26.3.1", "known_error": "In our tests on 28 metals, its plasma frequencies missed the measured ones by 13% in the median and were mostly too high, most of all in the magnets Fe and FeSn, at 1.7 and 2.6 times the measured."}, "notes": ["BoltzTraP2 interpolated the bands from 636 irreducible k-points. The sums over the Fermi surface are at 300 K, without spin–orbit coupling. The plasma frequency is Drude's, unscreened. All electrons are taken to have one mean free path λ, which isn't calculated. Correlations that make electrons heavier are left out."], "structure": {"cell": {"a": 12.911, "b": 14.489, "c": 8.451}, "sites": [["La", "16b", 0.1194, 0.1657, 0], ["La", "16b", 0.122, 0.1677, 0.4926], ["Ni", "8a", 0, 0, 1.0013], ["Rh", "16b", -0.0021, 0.2513, 0.7471]], "relaxed_in": "r²SCAN", "starting_structure": "a calculated one from the Alexandria database"}, "values": {"plasma_frequency_eV": 2.13, "rms_fermi_velocity_1e5_m_per_s": 2.8, "resistivity_times_mean_free_path_1e-16_ohm_m2": 33.7, "lowest_plasma_frequency_eV": 1.73, "highest_plasma_frequency_eV": 2.56, "resistivity_times_mean_free_path_along_best_axis_1e-16_ohm_m2": 24.9, "resistivity_times_mean_free_path_along_worst_axis_1e-16_ohm_m2": 50.0}, "ground_state": {"method": "r²SCAN", "program": "dft", "energy_above_hull_meV_per_atom": 53, "magnetic_order": "none"}, "notes_on_the_results": {"notes": ["The plasma frequency is 2.56 eV along b, 2.03 along a and 1.73 along c, with a root mean square of 2.13. On their own k-mesh, these sums have 0.63 states per eV and atom at the Fermi level.", "The resistivity times λ is 24.9 × 10⁻¹⁶ Ω m² along b, 34.6 along a and 50.0 along c, with a harmonic mean of 33.7."]}, "run_times": {"this_property": ["r²SCAN single point with band energies, 7 runs (14 atoms, 5×5×5 k-mesh): from 44 s (bands at 46 k-points) to 3.4 min (bands at 636 k-points) on 16 vCPUs (Intel Xeon), summing to 12 min.", "BoltzTraP2, band interpolation and Boltzmann transport, 4 runs (14 atoms, 9 bands): from 3 s (46 irreducible k-points) to 5 s (636 irreducible k-points) on 4 vCPUs (AMD EPYC), summing to 15 s.", "Together these used 3.2 vCPU-hours."]}}